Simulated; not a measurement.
{"formula": "MgCr2Te4", "space_group": "Fd-3m", "property": "magnetic ordering temperature, exchange couplings and magnons", "method": {"name": "r²SCAN+rVV10 fit to collinear orders' energies, with a classical Monte Carlo", "program": "The DFT code and UppASD 6.0.2", "known_error": "On insulators in our tests, it came within a quarter of the measured ordering temperature for 8 of 17, and was mostly too high."}, "notes": ["The couplings are from the energies of collinear orders, with the relaxed crystal held. 10 runs were made, in cells of up to 28 atoms. The k-meshes have 36 to 64 points.", "The Curie–Weiss temperature is much rougher than an ordering temperature, and can have the wrong sign where couplings compete.", "A coupling's neighbours are the number of such pairs that an atom of its first site has, on average.", "With the same couplings, quantum spins S would have mean-field and Curie–Weiss temperatures (S + 1)/S times as large as these classical ones.", "For Cr, Mn, Fe and Ni, r²SCAN's couplings are about 1.2 to 2.2 times too strong (judging by Alaei et al., arXiv:2504.15764). Classical spins order too low, which partly hides that in the temperature.", "The values leave out spin–orbit coupling.", "The remaining notes are on the crystal's structure and ground state.", "Without a U, the gap in r²SCAN+rVV10 of a compound with moments on an open d shell can be several times too narrow.", "With spin–orbit coupling a gap in r²SCAN+rVV10 is usually too narrow, so it needn't be nearer the real one than the gap without.", "r²SCAN+rVV10 can choose the wrong magnetic order, or give one to a crystal that really has none."], "caution": "Some of these results are doubtful; see the notes after them.", "structure": {"origin_choice": 2, "cell": {"a": 11.572}, "sites": [["Mg", "8a", 0.125, 0.125, 0.125], ["Cr", "16d", 0.5, 0.5, 0.5], ["Te", "32e", 0.2626, 0.2626, 0.2626]], "relaxed_in": "r²SCAN+rVV10", "starting_structure": "a calculated one, made by putting other elements into a structure from the Materials Project or the Crystallography Open Database and relaxing it with the learned potential PET-OMat"}, "values": {"curie_temperature_K": 176, "mean_field_temperature_K": 340, "curie_weiss_temperature_K": 340, "model_keeps_the_order": true, "magnon_bandwidth_meV": 94, "mean_spins_with_what_they_induce_μB": {"Cr": 3.0}, "chief_couplings": [{"pair": "Cr–Cr", "distance_Å": 4.09, "neighbours": 6, "J_meV": 17.3}, {"pair": "Cr–Cr", "distance_Å": 7.09, "neighbours": 12, "J_meV": 0.21}, {"pair": "Cr–Cr", "distance_Å": 8.18, "neighbours": 6, "J_meV": -2.1}, {"pair": "Cr–Cr", "distance_Å": 8.18, "neighbours": 6, "J_meV": -1.0}]}, "ground_state": {"method": "r²SCAN+rVV10", "program": "dft", "energy_above_hull_meV_per_atom": 16, "magnetic_order": "ferromagnetic"}, "notes_on_the_results": {"notes": ["They are fitted to E = −Σ J e·e over pairs of unit vectors, so a positive J favours parallel spins. There are 4 couplings, out to 8.2 Å, which take in those of longer bonds. The fit misses the energies by 0.18 meV per spin, where those energies span 71 meV per spin.", "All of one atom's couplings add up to: Cr +87.9 meV.", "In the model this order is stable against every small turn, so no spiral, canting or other order lies lower.", "The order's stiffness depends on distant couplings, which stand in for all longer ones, so the Monte Carlo's figure is rough.", "The magnons are from linear spin-wave theory without anisotropy, and the stiffness D of ħω = Dq² is 71 meV Å². That is an exchange stiffness A of 0.88 pJ/m. But the long waves depend too much on distant couplings for that to be given as a value."]}, "run_times": {"this_property": ["r²SCAN+rVV10 single point, 8 runs (spin-polarised): from 11 s (14 atoms, 4×4×4 k-mesh) to 33 s (28 atoms, 36 k-points) on 16 vCPUs (AMD EPYC), summing to 2.9 min.", "r²SCAN+rVV10 single point, 2 runs (14 atoms, 4×4×4 k-mesh, spin-polarised): 19 to 28 s each on 4 vCPUs (AMD EPYC).", "UppASD, classical Heisenberg Monte Carlo temperature scan with the model's ground state and spin waves (4 spins and 60 couplings per cell, supercells of some thousands of spins): 21 s on 16 vCPUs (AMD EPYC).", "Together these used 56 vCPU-minutes."]}}